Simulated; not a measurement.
{"formula": "BaIr2Zn3", "space_group": "Cmcm", "property": "orbital make-up of the electronic states", "method": {"name": "r²SCAN, with Löwdin's projections of the states", "program": "our DFT code", "known_error": "In our tests on 61 crystals, our DFT code and VASP agreed within 0.05 eV on a centre and 1 point on a share nine times in ten, but another choice of orbitals often changes a share by 10 to 60% of itself, and typically moves a centre by 0.1 eV, or by 0.3 for an early metal's d and 0.7 for a metal's p."}, "notes": ["Our DFT code projects the states on free atoms' orbitals, made orthogonal by Löwdin's method, and our own script averages over energy, so counts and shares are approximate.", "A shell's centre is the mean energy of the middle 80% of its filled states, over all its element's atoms, and its marks are the means around their 10% and 90% points. Its count includes its share of the bonds, so a formally empty shell has one too.", "In our tests against measurement (in arXiv:1505.05245 and arXiv:2007.11150), r²SCAN put the d states of Zn and Cd 1.6 to 3.2 eV too high.", "Energies are from the Fermi level, and states are counted down to −12 eV, or −17 for Ba 5p and Zn 3d. A shell may have gaps between its marks, so its centre is a mean and needn't be a level. Weight in a distant band can pull a mark far out, and the centre too.", "Densities of states are of both spins, and are converged to about 5%, except beside narrow peaks and in dips. Those at the Fermi level are averaged over about 0.1 eV, so beside a steep edge they take in its tail.", "The rest of the states lies in shells that aren't named, such as most elements' outer s, or in no orbital, as between the atoms. Most metals' empty p shells aren't projected on, so their neighbours' counts and shares take in part of that weight.", "The empty d shell of Ba is projected on for the shares, and not for the counts.", "The d shell of Ba is wide enough to take in part of the neighbours' states, so its weight at the Fermi level can be too high.", "These states are calculated without spin–orbit coupling, which would split Ba 5p and Ir 5d."], "values": {"filled_shells": {"Ba 5p": {"electrons_per_atom": 6.0, "centre_eV": -13.72, "lower_mark_eV": -14.1, "upper_mark_eV": -13.3}, "Ir 5d": {"electrons_per_atom": 8.6, "centre_eV": -2.22, "lower_mark_eV": -4.7, "upper_mark_eV": -0.6}, "Zn 3d": {"electrons_per_atom": 10.0, "centre_eV": -7.12, "lower_mark_eV": -7.5, "upper_mark_eV": -6.6}}, "states_at_the_fermi_level_per_eV_per_atom": 0.55, "mean_states_per_eV_per_atom_in_ranges_from_the_fermi_level": {"−1.5 to 0 eV": 0.77, "−0.3 to 0 eV": 0.81, "0 to 0.3 eV": 0.35, "0 to 1.5 eV": 0.44}, "shares_at_the_fermi_level_percent": {"Ir 5d": 57, "Ba 5d": 17, "Zn 3d": 2, "the rest": 24}, "states_at_the_fermi_level_per_eV_per_atom_of_its_element": {"Ba 5d": 0.56, "Ir 5d": 0.94, "Zn 3d": 0.024}}, "structure": {"cell": {"a": 10.268, "b": 8.053, "c": 5.639}, "sites": [["Ba", "4c", 0, 0.159, 0.25], ["Ir", "8e", 0.2978, 0, 0], ["Zn", "4c", 0, 0.5598, 0.25], ["Zn", "8g", 0.2033, 0.7676, 0.25]], "relaxed_in": "r²SCAN", "starting_structure": "a calculated one from the Alexandria database"}, "ground_state": {"method": "r²SCAN", "program": "our DFT code", "energy_above_hull_meV_per_atom": 8, "magnetic_order": "none"}, "notes_on_the_results": {"notes": ["Within 1.5 eV of the Fermi level the density of states, per eV and atom and averaged over about 0.1 eV, is highest (1.21) at −1.30 eV. It stays above half of that from −2.68 to −0.98 eV, which reaches beyond those 1.5 eV. Within 1.5 eV of the Fermi level it is lowest (0.31) at +0.20 eV."]}, "run_times": {"this_property": ["Our DFT code, r²SCAN single point with density of states, 2 runs (12 atoms, 252 k-points, 1,452-point k-mesh for the density of states): 27 to 38 s each on 16 vCPUs (AMD EPYC).", "Of these, the runs added for the analysis of the shells (methods run: r²SCAN) used 7.2 vCPU-minutes.", "Of these, the runs added for the analysis of the Fermi level (methods run: r²SCAN) used 10 vCPU-minutes.", "A calculation may also rest on runs that weren't added for it."]}}